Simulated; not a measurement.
{"formula": "TiVBi", "space_group": "I4/mmm", "property": "electric field gradients and quadrupole couplings", "method": {"name": "r²SCAN+rVV10", "program": "dft", "known_error": "In our tests on 74 crystals, none a known magnet or with a U, 83 quadrupole couplings lay typically 10% from the measured ones, but small ones can be far off, and in four salts with nearly degenerate d orbitals Fe's Mössbauer splittings were mostly 1.6 to 3 times too large."}, "notes": ["The gradients are for atoms at rest. Vzz is the tensor's principal value of largest size. A coupling is the size of eQVzz/h, for the isotope's tabulated quadrupole moment Q (Stone, IAEA, INDC(NDS)-0833, 2021, and for Bi arXiv:2503.19488). The gradients are calculated with harder PAW data than usual, which can change the gradients at elements other than Bi by about a tenth.", "Spin–orbit coupling is left out, which can move the gradients at and beside Bi. In our tests it moved some heavy elements' by next to nothing, and Bi's in Bi₂Se₃ by over half.", "The gradients are those of the magnetic state, whose order, uneven filling of the orbitals or slight distortion can give a site a gradient or an asymmetry that the structure's symmetry forbids. Where it makes a site's atoms differ, the largest is given. An NQR line leaves out the hyperfine field of that order, which would split it.", "The remaining notes are on the crystal's structure and ground state.", "r²SCAN+rVV10 can give a metal moments that are too large, or that the real one lacks, and can choose the wrong order."], "caution": "Some of these results are doubtful; see the notes after them.", "structure": {"cell": {"a": 3.369, "c": 22.9}, "sites": [["Ti", "4e", 0, 0, 0.1623], ["V", "4e", 0, 0, 0.2781], ["Bi", "4e", 0, 0, 0.4175]], "relaxed_in": "r²SCAN+rVV10", "starting_structure": "a calculated one from the Alexandria database"}, "values": {"sites": {"Ti": {"Vzz_1e21_V_per_m2": 0.89, "asymmetry": 0.0, "isotope": "49Ti", "quadrupole_coupling_size_MHz": 5.31, "highest_NQR_line_MHz": 1.14}, "V": {"Vzz_1e21_V_per_m2": 1.99, "asymmetry": 0.0, "isotope": "51V", "quadrupole_coupling_size_MHz": 2.5, "highest_NQR_line_MHz": 0.536}, "Bi": {"Vzz_1e21_V_per_m2": -29.2, "asymmetry": 0.0, "Vzz_axis": "along c (towards a neighbouring V)", "isotope": "209Bi", "quadrupole_coupling_size_MHz": 298, "highest_NQR_line_MHz": 49.7}}}, "ground_state": {"method": "r²SCAN+rVV10", "program": "dft", "energy_above_hull_meV_per_atom": 112, "magnetic_order": "antiferromagnetic"}, "notes_on_the_results": {"notes": ["By Löwdin's projections, Bi's p orbital along the axis of Vzz holds 1.26 electrons, and the two across it 1.09 each on average. These counts move charge from anions to cations, so they compare only between sites with like neighbours, and to about 0.03 electron. In our tests an imbalance of under 0.2 electron followed the gradient poorly.", "At Ti and V, a coarser mesh of k-points may change the gradient by up to a quarter, or by 0.04 × 10²¹ V/m² where it is small."]}, "run_times": {"this_property": ["r²SCAN+rVV10 single point with electric field gradients, 2 runs (12 atoms, spin-polarised, 800 eV cutoff): 60 s (784 k-points) and 88 s (484 k-points) on 16 vCPUs.", "r²SCAN+rVV10 single point (12 atoms, 484 k-points, spin-polarised): 25 s on 16 vCPUs (AMD EPYC).", "Together these used 46 vCPU-minutes."]}}